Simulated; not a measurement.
{"material": "amorphous SiO₂/largely crystalline HfO₂ with an oxide layer of 75% Na and 25% Ga", "family": "dipole layers between amorphous silica and largely crystalline hafnia", "design": {"dopant": "Ga", "codopant": "Na", "share": 75}, "added_cations_1e14_per_cm2": {"Ga": 1.81, "Na": 5.44}, "method": "Learned potentials made this structure. NEP89 quenched the two films, and PET-MAD relaxed them, and then, with every mass set to 25 u, melted the middle of the stack at 5000 K, held it at 3200 K for 4.5 ps, cooled it to 1400 K in 9 ps and then to 100 K, and relaxed it. r²SCAN at 500 eV (PAW, Γ point, dipole correction) then relaxed it for up to 12 steps, towards 0.12 eV/Å. Atoms tagged 0 stayed where the potentials put them, and those tagged 2 moved as one body. The undoped stacks' and crystalline oxides' values were calculated beforehand in the DFT code, with the same PAW files. A threshold shift is the vacuum step of a blank, which is the same stack with a layer of HfO₂, less this stack's.", "check_against_measurements": "This method missed its check: for six elements, differences between mean shifts were 0.32 V off, where 0.25 was allowed and predicting no change gives 0.44. That supports a large change's direction, and not its size. The other quantities are unchecked. No measured shift was compared for Ga. No measured shift was compared for Na.", "limits": "There is no silicon channel, gate metal or fixed charge, and the layer was put at the interface by hand. The potentials have no explicit long-range electrostatics. PET-MAD's energies favour large dipoles more than r²SCAN's do, so it probably exaggerates differences between layers. The slab's free faces can set its gap. The melt's height is fixed by an assumed volume for each oxide, which the added thickness mostly repeats.", "note": "This is one small glass. Its step scatters from glass to glass by 0.6 to 1.2 V, depending on the layer, so only the mean of many is a prediction. A state's shares are as the DFT code divides it among the atoms, and another division would give other shares.", "zero_of_the_shifts": "The blank only adds HfO₂ to HfO₂, which should shift nothing, yet its vacuum step lies 0.26 ± 0.05 V from that of the stack with no layer, for an unknown cause. So the zero of these shifts is unsure by about that much, and those from the blank were mostly more negative than the measured ones.", "threshold_shift_of_all_cells_V": {"mean": -1.174, "standard_error": 0.081, "cells": 125, "mean_from_the_stack_with_no_layer": -0.91}, "r2SCAN": {"vacuum_step_hafnia_less_silica_eV": -0.882, "slab_gap_eV": 4.48, "highest_filled_state_shares": {"O": 0.95, "Si": 0.0, "Hf": 0.05, "Na": 0.0, "Ga": 0.0}, "lowest_empty_state_shares": {"O": 0.55, "Si": 0.03, "Hf": 0.26, "Na": 0.06, "Ga": 0.1}, "threshold_shift_V": -0.611, "largest_force_left_eV_per_angstrom": 0.087, "dopants": {"Ga": {"effective_coordination_number": 3.91, "oxygen_bond_angstrom": 1.836, "share_of_its_oxygens_on_Si": 0.62, "share_of_its_oxygens_on_Hf": 0.5}, "Na": {"effective_coordination_number": 4.81, "oxygen_bond_angstrom": 2.446, "share_of_its_oxygens_on_Si": 0.67, "share_of_its_oxygens_on_Hf": 0.63}}, "Si_O_Si_bridges": 40, "oxygens_on_one_Si": 16, "O_O_bonds": 0}, "HSE06_on_that_structure": {"vacuum_step_hafnia_less_silica_eV": -0.99, "slab_gap_eV": 5.545}, "structure_from_the_learned_potentials": {"cell_angstrom": [10.5, 10.5, 28.0], "elements": "O Si Si O O Si Si O O Si O O Si O O O O O Si O O O O O O O O O Si O O Si O O O Si Si O O O Si O O O Si O O Si O O Si Si Si O Si O O O O Si O O Si Si Si O Si Si O O O O Hf Hf O Hf Hf O O O Hf Hf O O O O O O O O O O Hf O O O Hf Hf Hf O O O O O O Hf O Hf O O O O O O O O O Hf Hf Hf O O O Hf O O O Hf O O Hf Hf Hf O O Hf O O Hf O O Hf O Hf O Na Na O O O O O Na Ga Na Ga Na Na", "tags": "10001011111010010011000010101010111011110000100001011100011010100010011012111211221212221212222112122111222112121122222121111112121121222211112211111111111111", "positions_angstrom": [[0.29, 1.524, 12.187], [2.773, 7.508, 6.07], [5.548, 6.995, 6.874], [3.584, 1.217, 7.815], [0.043, 0.215, 9.854], [3.217, 6.475, 8.58], [10.439, 5.012, 10.566], [9.436, 1.923, 17.505], [4.105, 10.297, 10.221], [8.185, 6.227, 14.606], [8.155, 2.442, 9.356], [2.497, 7.604, 7.67], [1.132, 0.877, 10.919], [8.548, 8.969, 5.912], [0.393, 4.509, 6.649], [0.134, 8.629, 12.716], [6.854, 7.806, 7.386], [10.115, 5.268, 9.012], [3.718, 1.206, 9.457], [6.113, 8.985, 11.255], [9.142, 8.653, 8.482], [6.147, 5.694, 6.113], [2.276, 0.732, 5.683], [8.913, 0.657, 7.449], [1.446, 4.496, 10.771], [10.33, 0.14, 5.305], [2.256, 1.682, 10.042], [8.212, 4.478, 7.356], [0.027, 1.254, 16.486], [4.796, 1.503, 5.533], [9.311, 3.989, 11.105], [2.027, 4.667, 6.602], [2.878, 6.657, 10.13], [8.548, 8.271, 10.984], [4.944, 2.223, 9.803], [0.05, 9.358, 8.903], [5.31, 3.783, 9.577], [8.087, 10.405, 12.344], [9.582, 6.022, 15.416], [2.31, 10.225, 14.734], [6.69, 4.342, 6.813], [7.545, 0.778, 5.189], [4.416, 7.71, 5.918], [2.776, 3.269, 6.193], [7.605, 9.613, 11.031], [5.593, 3.934, 7.956], [2.401, 5.958, 5.635], [9.656, 5.201, 7.464], [9.346, 6.672, 6.853], [7.472, 2.571, 12.092], [8.824, 0.057, 5.917], [2.863, 5.286, 11.11], [10.088, 7.931, 11.362], [0.55, 8.28, 10.051], [1.202, 10.078, 6.01], [2.55, 5.073, 8.091], [4.798, 6.534, 8.234], [10.216, 6.324, 11.516], [4.126, 4.543, 10.363], [6.364, 1.635, 5.946], [6.685, 4.302, 10.326], [6.475, 1.238, 7.528], [7.9, 3.267, 10.739], [3.366, 1.736, 6.3], [7.773, 1.135, 8.512], [0.888, 9.844, 7.601], [4.803, 9.902, 11.688], [8.456, 7.984, 7.178], [6.737, 3.186, 5.701], [2.93, 5.731, 12.602], [7.534, 10.485, 9.654], [1.851, 8.677, 5.417], [4.428, 8.91, 18.668], [4.599, 2.175, 22.385], [1.267, 2.297, 16.214], [8.183, 3.189, 18.526], [3.123, 6.1, 17.361], [2.848, 1.026, 22.809], [10.225, 7.798, 17.902], [8.203, 7.734, 13.91], [2.846, 10.092, 21.282], [6.352, 10.091, 21.28], [2.587, 7.732, 18.358], [4.599, 3.428, 20.804], [3.32, 7.228, 15.559], [6.351, 8.718, 22.75], [9.849, 8.717, 22.762], [8.11, 8.68, 20.799], [4.227, 9.912, 16.858], [2.847, 6.279, 22.811], [3.304, 2.044, 18.212], [4.599, 0.703, 20.994], [9.846, 4.837, 21.286], [8.098, 5.956, 20.991], [6.35, 1.026, 22.808], [5.041, 7.143, 17.971], [1.058, 9.103, 18.663], [4.598, 7.425, 22.382], [4.618, 3.408, 18.645], [1.091, 8.679, 20.799], [8.101, 3.43, 20.802], [6.327, 9.658, 19.094], [2.835, 10.045, 19.227], [6.936, 6.684, 15.702], [1.098, 0.706, 20.993], [2.846, 4.839, 21.289], [4.598, 5.953, 20.996], [9.842, 5.878, 17.437], [4.758, 4.672, 16.984], [6.35, 3.467, 22.756], [6.423, 2.118, 17.883], [8.101, 0.706, 20.99], [7.696, 5.047, 13.685], [9.758, 9.964, 19.217], [1.098, 3.428, 20.806], [2.845, 8.718, 22.75], [6.349, 6.278, 22.809], [8.101, 2.173, 22.384], [6.349, 4.84, 21.286], [3.886, 8.942, 14.78], [4.6, 8.678, 20.799], [5.226, 0.742, 12.458], [3.156, 4.781, 19.054], [6.142, 0.795, 16.284], [7.941, 6.914, 18.305], [7.69, 9.596, 16.738], [9.725, 4.554, 19.039], [8.1, 7.425, 22.382], [7.092, 1.613, 14.791], [9.844, 3.465, 22.76], [0.667, 10.433, 13.466], [2.873, 1.091, 16.561], [1.095, 7.426, 22.383], [4.506, 1.748, 15.673], [9.846, 6.274, 22.811], [9.849, 10.087, 21.284], [9.849, 1.022, 22.811], [1.096, 5.954, 20.995], [8.192, 8.853, 18.6], [5.824, 9.549, 14.881], [6.422, 4.505, 19.147], [6.468, 5.807, 17.502], [2.849, 3.468, 22.761], [1.098, 2.172, 22.388], [0.963, 0.05, 17.212], [5.958, 3.74, 14.616], [1.522, 6.025, 14.375], [4.047, 8.903, 12.76], [8.06, 4.509, 17.055], [10.057, 0.706, 15.026], [1.269, 5.458, 17.031], [1.922, 10.3, 11.831], [1.267, 3.346, 18.523], [6.904, 1.116, 13.034], [6.973, 6.541, 11.901], [7.304, 8.57, 15.251], [2.372, 8.137, 11.607], [9.235, 3.141, 13.471]]}, "structure_after_r2SCAN": {"cell_angstrom": [10.5, 10.5, 28.0], "elements": "O Si Si O O Si Si O O Si O O Si O O O O O Si O O O O O O O O O Si O O Si O O O Si Si O O O Si O O O Si O O Si O O Si Si Si O Si O O O O Si O O Si Si Si O Si Si O O O O Hf Hf O Hf Hf O O O Hf Hf O O O O O O O O O O Hf O O O Hf Hf Hf O O O O O O Hf O Hf O O O O O O O O O Hf Hf Hf O O O Hf O O O Hf O O Hf Hf Hf O O Hf O O Hf O O Hf O Hf O Na Na O O O O O Na Ga Na Ga Na Na", "tags": "10001011111010010011000010101010111011110000100001011100011010100010011012111211221212221212222112122111222112121122222121111112121121222211112211111111111111", "positions_angstrom": [[0.282, 1.578, 12.072], [2.773, 7.508, 6.07], [5.548, 6.995, 6.874], [3.584, 1.217, 7.815], [0.014, 0.241, 9.79], [3.217, 6.475, 8.58], [10.45, 4.985, 10.557], [9.383, 1.994, 17.202], [4.07, 10.251, 10.066], [8.04, 6.208, 14.205], [8.183, 2.46, 9.302], [2.497, 7.604, 7.67], [1.116, 0.921, 10.822], [8.548, 8.969, 5.912], [0.393, 4.509, 6.649], [0.1, 8.612, 12.661], [6.854, 7.806, 7.386], [10.115, 5.268, 9.012], [3.717, 1.214, 9.428], [6.088, 8.915, 11.092], [9.142, 8.653, 8.482], [6.147, 5.694, 6.113], [2.276, 0.732, 5.683], [8.913, 0.657, 7.449], [1.457, 4.464, 10.736], [10.33, 0.14, 5.305], [2.268, 1.727, 9.994], [8.212, 4.478, 7.356], [-0.041, 1.316, 16.188], [4.796, 1.503, 5.533], [9.319, 3.974, 11.093], [2.027, 4.667, 6.602], [2.887, 6.629, 10.133], [8.533, 8.218, 10.866], [4.961, 2.202, 9.793], [0.05, 9.358, 8.903], [5.324, 3.76, 9.566], [8.04, 10.298, 12.311], [9.461, 5.996, 14.978], [2.273, 10.266, 14.494], [6.69, 4.342, 6.813], [7.545, 0.778, 5.189], [4.416, 7.71, 5.918], [2.776, 3.269, 6.193], [7.587, 9.546, 10.963], [5.593, 3.934, 7.956], [2.401, 5.958, 5.635], [9.656, 5.201, 7.464], [9.346, 6.672, 6.853], [7.461, 2.478, 11.971], [8.824, 0.057, 5.917], [2.872, 5.241, 11.091], [10.049, 7.896, 11.322], [0.54, 8.271, 10.033], [1.202, 10.078, 6.01], [2.55, 5.073, 8.091], [4.798, 6.534, 8.234], [10.258, 6.302, 11.503], [4.143, 4.521, 10.346], [6.364, 1.635, 5.946], [6.702, 4.3, 10.286], [6.475, 1.238, 7.528], [7.919, 3.264, 10.695], [3.366, 1.736, 6.3], [7.773, 1.135, 8.512], [0.888, 9.844, 7.601], [4.781, 9.845, 11.504], [8.456, 7.984, 7.178], [6.737, 3.186, 5.701], [2.957, 5.649, 12.589], [7.531, 10.492, 9.641], [1.851, 8.677, 5.417], [4.358, 8.918, 18.277], [4.533, 2.237, 21.951], [1.201, 2.348, 15.869], [8.103, 3.268, 18.155], [3.039, 6.121, 16.97], [2.782, 1.088, 22.375], [10.138, 7.852, 17.434], [8.092, 7.684, 13.465], [2.78, 10.154, 20.848], [6.285, 10.153, 20.846], [2.519, 7.742, 17.995], [4.533, 3.49, 20.369], [3.229, 7.274, 15.222], [6.285, 8.78, 22.316], [9.783, 8.779, 22.327], [8.044, 8.742, 20.364], [4.202, 9.963, 16.496], [2.781, 6.341, 22.376], [3.208, 2.103, 17.888], [4.533, 0.765, 20.56], [9.78, 4.899, 20.852], [8.032, 6.018, 20.556], [6.284, 1.088, 22.374], [4.963, 7.174, 17.551], [0.99, 9.115, 18.254], [4.532, 7.487, 21.948], [4.56, 3.448, 18.232], [1.025, 8.741, 20.364], [8.035, 3.492, 20.367], [6.263, 9.717, 18.637], [2.766, 10.082, 18.788], [6.857, 6.758, 15.311], [1.032, 0.769, 20.559], [2.779, 4.901, 20.854], [4.531, 6.015, 20.561], [9.741, 5.923, 17.0], [4.681, 4.697, 16.565], [6.284, 3.529, 22.322], [6.341, 2.165, 17.587], [8.035, 0.768, 20.556], [7.468, 5.017, 13.352], [9.696, 9.989, 18.797], [1.032, 3.49, 20.372], [2.778, 8.781, 22.316], [6.282, 6.34, 22.374], [8.035, 2.235, 21.949], [6.282, 4.902, 20.851], [3.845, 8.976, 14.527], [4.534, 8.74, 20.364], [5.189, 0.698, 12.255], [3.084, 4.828, 18.644], [6.076, 0.795, 16.044], [7.868, 6.942, 17.883], [7.67, 9.618, 16.322], [9.652, 4.636, 18.62], [8.034, 7.487, 21.947], [7.051, 1.657, 14.611], [9.778, 3.527, 22.326], [0.614, 10.456, 13.308], [2.811, 1.15, 16.235], [1.029, 7.488, 21.948], [4.46, 1.794, 15.378], [9.779, 6.336, 22.376], [9.783, 10.149, 20.849], [9.782, 1.084, 22.377], [1.03, 6.016, 20.56], [8.143, 8.874, 18.169], [5.79, 9.602, 14.525], [6.349, 4.58, 18.732], [6.382, 5.848, 17.073], [2.782, 3.53, 22.327], [1.032, 2.234, 21.954], [0.897, 0.109, 16.868], [5.665, 3.705, 14.265], [1.321, 6.033, 14.133], [4.004, 8.846, 12.53], [7.976, 4.538, 16.641], [9.929, 0.78, 14.755], [1.174, 5.517, 16.601], [1.871, 10.29, 11.688], [1.19, 3.446, 18.107], [6.843, 1.051, 12.904], [6.723, 6.49, 11.588], [7.291, 8.629, 14.801], [2.279, 8.12, 11.533], [9.058, 3.074, 13.534]]}, "run_times": ["melt and quench of 2 cells with the learned potential PET-MAD, 64 runs (158 atoms): 2,685 to 6,241 s each on 4 vCPUs (AMD EPYC, Intel Xeon).", "r²SCAN relaxation, 125 runs (158 atoms): 138 to 780 s each on 16 vCPUs (AMD EPYC, Intel Xeon).", "HSE06 single point, 4 runs (158 atoms): 514 to 1,085 s each on 16 vCPUs (AMD EPYC, Intel Xeon)."]}